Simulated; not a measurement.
{"material": "amorphous Ge₃₀Sn₆As₅Te₅₉", "family": "selector and phase-change alloys", "design": {"base": "Te", "second": "Sn", "second_percent": 6, "third": "As", "third_percent": 5, "fourth": "Ge", "fourth_percent": 30}, "nominal_atomic_percent": {"As": 5.0, "Ge": 30.0, "Sn": 6.0, "Te": 59.0}, "method": "One cell of this glass, which learned potentials quenched from the melt and DFT then relaxed. One cell's values scatter about the glass's. The melts were cooled under a load, which was chosen to bring six trial glasses near their measured densities. So fast a quench leaves more disorder than a real glass has, and the composition may really crystallise or unmix. VASP then calculated the cells in r²SCAN+rVV10 at one k-point, without spin. A cell counts as relaxed if no force is over 0.15 eV/Å. A learned potential proposes how the ions follow a strain or a field, and directions in which it slides are pinned. That can leave one cell's modulus a fifth too high. The moduli are Voigt's averages, an upper bound. Neighbours are counted within 0.4 Å of the sum of their covalent radii but not across four-membered rings, and their means are over the atoms. The mean bond length averages each kind of bond's median. The formation energy is from the elements' crystals and molecules, whose runs had their own cutoff and k-meshes, with no correction. The electrons' responses are plain r²SCAN's. The spectrum is of independent electrons on a finer mesh, with the empty bands raised by HSE06's shift. Tauc's line is fitted where α is 100,000 to 400,000 per cm. The index is at 1550 nm, from that spectrum alone. The index leaves out the defects' absorption, below the Tauc gap or under 0.25 eV in r²SCAN. A nearly gapless cell's index can be a fifth from the others'.", "check_against_measurements": {"summary": "Against measurements on chalcogenide films and glasses, this method's mean error, and its root-mean-square error in a change, were: density 3% low and 4% (32 cases, and 1 with no value); Young's modulus 14% low and 20% (32 cases); index 7% high and 11% (18 cases); dielectric constant κ 4% high and 24% (8 cases, and 2 with no value); Tauc gap 22% low and 29% (27 cases). Over amorphous materials of all sorts, they were 1% high and 2% for 50 bond lengths, and 1% high and 13% for 53 coordination numbers. Between like materials the Tauc gap did no better than predicting no change. There were too few cases to judge dielectric constant κ. No formation energy or thermal conductivity was compared.", "properties": {"density": {"bar": "met", "least_change_taken_as_resolved": "10%"}, "Young's modulus": {"bar": "missed, with an error in a change of 20%, against a bar of 13% and 44% for predicting no change", "least_change_taken_as_resolved": "22%"}, "refractive index": {"bar": "missed, with an error in a change of 11%, against a bar of 3.5% and 22% for predicting no change", "least_change_taken_as_resolved": "13%"}, "mean bond length": {"bar": "missed, with an error in a change of 2.7% among films, against a bar of 2% and 22% for predicting no change", "least_change_taken_as_resolved": "4%"}, "mean coordination number": {"bar": "missed, with an error in a change of 13% (15% among films), against a bar of 10% and 69% for predicting no change", "least_change_taken_as_resolved": "17%"}}, "failed": {"Tauc gap, between like materials": "an error in a change of 29%, against a bar of 9% and 24% for predicting no change"}}, "atoms_in_the_cell": {"As": 4, "Ge": 30, "Sn": 6, "Te": 58}, "density_g_per_cm3": 5.496, "youngs_modulus_gpa": 24.907, "mean_coordination": 2.735, "mean_bond_length_angstrom": 2.715, "formation_energy_ev_per_atom": 0.025, "bulk_modulus_gpa": 19.474, "shear_modulus_gpa": 9.678, "failures": [], "structure_from_the_learned_potential": {"cubic_cell_side_angstrom": 14.62, "positions_angstrom": {"As": [[4.369, 10.048, 4.892], [2.135, 8.836, 13.663], [10.656, 0.098, 3.292], [7.919, 1.968, 7.81]], "Ge": [[1.165, 12.637, 12.193], [6.528, 0.253, 2.735], [11.897, 7.406, 9.552], [0.054, 1.192, 10.182], [3.947, 6.903, 2.126], [0.825, 8.396, 8.782], [9.655, 13.278, 1.559], [12.063, 6.78, 1.261], [3.912, 2.596, 2.445], [9.475, 2.562, 0.703], [14.089, 4.684, 8.224], [13.863, 13.02, 5.852], [11.271, 14.564, 12.227], [9.721, 5.94, 2.269], [10.525, 8.112, 5.239], [8.66, 5.098, 6.349], [7.456, 6.435, 13.878], [1.007, 4.328, 1.814], [12.526, 1.018, 8.785], [0.46, 5.848, 12.478], [8.808, 9.32, 10.924], [2.09, 10.602, 7.881], [2.781, 4.377, 10.107], [5.126, 13.394, 6.664], [5.939, 1.765, 9.23], [4.07, 10.097, 14.595], [5.005, 13.444, 14.156], [4.456, 13.386, 10.414], [8.576, 5.952, 10.464], [12.01, 10.732, 3.263]], "Sn": [[13.842, 12.888, 14.128], [6.472, 8.034, 4.482], [8.36, 12.898, 9.442], [14.247, 1.55, 3.85], [12.646, 11.479, 9.154], [2.229, 6.319, 5.462]], "Te": [[5.738, 11.353, 8.593], [3.36, 5.196, 0.229], [0.631, 13.189, 9.675], [1.802, 3.603, 7.829], [8.009, 7.523, 6.844], [5.783, 8.63, 1.318], [7.266, 12.431, 2.181], [3.779, 0.584, 8.398], [6.704, 7.821, 10.416], [14.209, 10.518, 6.619], [1.757, 3.432, 12.285], [10.009, 4.687, 8.592], [2.487, 6.958, 10.339], [1.936, 8.132, 3.124], [6.645, 0.197, 11.198], [11.917, 1.742, 1.695], [12.42, 3.014, 7.035], [14.559, 4.391, 4.248], [4.463, 0.517, 4.229], [6.648, 3.441, 6.039], [10.602, 3.958, 13.248], [7.455, 4.824, 1.433], [8.55, 1.657, 3.615], [7.925, 14.223, 6.78], [9.225, 0.076, 13.947], [10.533, 4.802, 4.521], [13.535, 1.151, 12.663], [4.919, 5.494, 4.129], [10.343, 7.391, 11.912], [7.967, 4.143, 12.307], [12.957, 8.228, 3.423], [1.484, 1.655, 1.508], [12.694, 8.489, 13.907], [3.305, 12.211, 1.278], [6.733, 10.963, 5.936], [5.377, 10.817, 12.321], [9.024, 8.363, 2.973], [0.187, 10.056, 0.362], [11.815, 12.029, 12.096], [5.388, 4.182, 10.005], [13.945, 7.01, 7.021], [0.943, 0.278, 6.299], [13.756, 12.704, 3.26], [10.21, 1.076, 10.141], [5.579, 1.419, 0.571], [10.934, 11.107, 0.9], [10.45, 10.936, 5.298], [13.71, 9.096, 10.672], [13.126, 5.017, 10.647], [3.746, 8.533, 6.963], [2.407, 10.376, 11.523], [3.067, 14.468, 12.488], [2.807, 12.107, 5.54], [4.934, 6.53, 12.913], [11.643, 13.798, 7.065], [13.5, 4.687, 0.215], [8.238, 11.163, 12.664], [9.949, 10.054, 8.69]]}}, "structure_relaxed_by_dft": {"cubic_cell_side_angstrom": 14.736, "positions_angstrom": {"As": [[4.461, 10.192, 4.971], [2.213, 8.821, 13.65], [10.728, 0.06, 3.21], [7.943, 2.041, 7.994]], "Ge": [[1.189, 12.712, 12.263], [6.534, 0.393, 2.688], [11.94, 7.398, 9.516], [0.034, 1.166, 10.334], [3.962, 7.097, 2.214], [0.833, 8.51, 8.838], [9.641, 13.348, 1.51], [12.201, 6.795, 1.291], [3.818, 2.685, 2.444], [9.497, 2.478, 0.634], [14.283, 4.751, 8.351], [13.964, 13.105, 5.842], [11.362, 14.561, 12.326], [9.813, 6.001, 2.289], [10.642, 8.259, 5.288], [8.902, 5.127, 6.382], [7.578, 6.411, 13.977], [1.027, 4.355, 1.963], [12.65, 0.968, 8.831], [0.408, 5.945, 12.699], [8.788, 9.327, 10.968], [2.163, 10.773, 7.862], [2.755, 4.415, 10.298], [5.277, 13.506, 6.672], [5.893, 1.762, 9.347], [4.059, 10.189, 14.681], [4.962, 13.606, 14.256], [4.434, 13.464, 10.449], [8.556, 5.859, 10.482], [12.057, 10.848, 3.216]], "Sn": [[13.966, 12.894, 14.187], [6.596, 8.075, 4.666], [8.485, 13.019, 9.551], [14.179, 1.591, 3.925], [12.777, 11.535, 9.137], [2.367, 6.376, 5.643]], "Te": [[5.856, 11.512, 8.634], [3.287, 5.461, 0.262], [0.645, 13.274, 9.742], [1.797, 3.447, 8.082], [8.271, 7.565, 6.942], [5.788, 8.831, 1.379], [7.191, 12.649, 2.166], [3.795, 0.524, 8.423], [6.691, 7.816, 10.445], [14.437, 10.583, 6.575], [1.663, 3.528, 12.487], [10.218, 4.633, 8.632], [2.571, 7.007, 10.297], [2.003, 8.291, 3.4], [6.639, 0.145, 11.264], [11.945, 1.599, 1.473], [12.555, 3.08, 7.169], [14.656, 4.421, 4.391], [4.567, 0.752, 4.305], [6.802, 3.55, 6.195], [10.704, 4.098, 13.469], [7.558, 4.905, 1.515], [8.648, 1.636, 3.605], [8.188, 14.425, 6.926], [9.216, 14.674, 13.957], [10.791, 4.882, 4.507], [13.615, 1.053, 12.84], [5.051, 5.594, 4.09], [10.374, 7.367, 11.853], [8.066, 4.09, 12.474], [13.085, 8.336, 3.369], [1.375, 1.663, 1.582], [12.748, 8.491, 14.018], [3.151, 12.33, 1.138], [6.854, 11.054, 5.998], [5.369, 10.922, 12.413], [9.089, 8.405, 3.023], [0.189, 9.967, 0.279], [11.978, 12.035, 12.136], [5.354, 4.088, 10.422], [14.147, 7.034, 7.054], [0.898, 0.318, 6.232], [13.802, 12.828, 3.229], [10.359, 1.01, 10.224], [5.486, 1.528, 0.53], [10.944, 11.171, 0.862], [10.493, 11.071, 5.274], [13.716, 9.131, 10.671], [13.215, 5.07, 10.739], [3.869, 8.651, 7.049], [2.352, 10.436, 11.546], [3.055, 14.618, 12.512], [2.95, 12.266, 5.584], [5.018, 6.621, 13.074], [11.747, 13.955, 7.013], [13.652, 4.745, 0.228], [8.187, 11.091, 12.829], [9.969, 10.198, 8.809]]}}, "run_times": ["melt and quench on a learned NEP in LAMMPS, and an anneal on PET-MAD-S 1.6, 6 runs (98 to 102 atoms): 626 to 1,014 s each on 4 vCPUs (Intel Xeon).", "r²SCAN+rVV10 relaxation in VASP, 5 runs (98 to 102 atoms): 537 to 1,395 s each on 16 vCPUs (AMD EPYC, Intel Xeon).", "r²SCAN response to a field in VASP, with no result, 2 runs: 93 to 100 s each on 16 vCPUs (Intel Xeon).", "r²SCAN+rVV10 elastic constants in VASP, 5 runs (98 to 102 atoms): 692 to 1,383 s each on 16 vCPUs (AMD EPYC, Intel Xeon).", "HSE06 levels in VASP, 3 runs (98 to 102 atoms): 160 to 322 s each on 16 vCPUs (AMD EPYC, Intel Xeon).", "r²SCAN optical spectrum in VASP, 3 runs (98 to 102 atoms): 412 to 658 s each on 16 vCPUs (AMD EPYC, Intel Xeon).", "r²SCAN response to a field in VASP (102 atoms): 3,991 s on 16 vCPUs (AMD EPYC).", "r²SCAN+rVV10 force constants in VASP (102 atoms): 876 s on 16 vCPUs (AMD EPYC)."]}